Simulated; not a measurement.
{"formula": "YSc2Pt9", "space_group": "P4/mmm", "property": "electric field gradients and quadrupole couplings", "method": {"name": "r²SCAN", "program": "dft", "known_error": "These runs use's own PAW data, which differ from the ground state's."}, "notes": ["The gradients are for atoms at rest. Vzz is the tensor's principal value of largest size. A coupling is the size of eQVzz/h, for the isotope's tabulated quadrupole moment Q (Stone, IAEA, INDC(NDS)-0833, 2021). A site's number counts its element's sites in the structure's order.", "Spin–orbit coupling is left out, which can move the gradients at and beside Pt. In our tests it moved some heavy elements' by next to nothing, and Bi's in Bi₂Se₃ by over half."], "caution": "Some of these results are doubtful; see the notes after them.", "structure": {"cell": {"a": 4.02, "c": 12.053}, "sites": [["Y", "1a", 0, 0, 0], ["Sc", "2g", 0, 0, 0.3362], ["Pt", "1c", 0.5, 0.5, 0], ["Pt", "2e", 0, 0.5, 0.5], ["Pt", "2h", 0.5, 0.5, 0.3371], ["Pt", "4i", 0, 0.5, 0.1748]], "relaxed_in": "r²SCAN", "starting_structure": "a calculated one from the Alexandria database"}, "values": {"sites": {"Y": {"Vzz_1e21_V_per_m2": 0.51, "asymmetry": 0.0}, "Sc": {"Vzz_1e21_V_per_m2": -0.2, "asymmetry": 0.0, "isotope": "45Sc", "quadrupole_coupling_size_MHz": 1.07, "highest_NQR_line_MHz": 0.229}, "Pt1": {"Vzz_1e21_V_per_m2": -13.2, "asymmetry": 0.0, "Vzz_axis": "along c"}, "Pt2": {"Vzz_1e21_V_per_m2": -7.01, "asymmetry": 0.12, "Vzz_axis": "at right angles to c"}, "Pt3": {"Vzz_1e21_V_per_m2": -5.51, "asymmetry": 0.0, "Vzz_axis": "along c"}, "Pt4": {"Vzz_1e21_V_per_m2": -8.29, "asymmetry": 0.09, "Vzz_axis": "at right angles to c"}}}, "ground_state": {"method": "r²SCAN", "program": "dft", "energy_above_hull_meV_per_atom": 6, "magnetic_order": "none"}, "notes_on_the_results": {"notes": ["At Pt2, a coarser mesh of k-points changes the gradient by 8%.", "By Löwdin's projections in the DFT code, Pt1's d orbitals hold 9.02 electrons, and dxy + dx²−y² − (dxz + dyz)/2 − dz² is +0.05, with z along the axis of Vzz; Pt2's d orbitals hold 8.99 electrons, and dxy + dx²−y² − (dxz + dyz)/2 − dz² is +0.08, with z along the axis of Vzz; Pt4's d orbitals hold 9.00 electrons, and dxy + dx²−y² − (dxz + dyz)/2 − dz² is +0.07, with z along the axis of Vzz. These counts move charge from anions to cations, so they compare only between sites with like neighbours, and to about 0.03 electron. A positive imbalance makes Vzz more positive, but uneven p orbitals, which aren't counted, often outweigh it.", "The gradient at Pt1, Pt2, Pt3 and Pt4 is what is left of large parts that cancel.", "At Y and Sc, a coarser mesh of k-points may change the gradient by up to a quarter, or by 0.04 × 10²¹ V/m² where it is small.", "We haven't compared a gradient at Pt1, Pt2, Pt3 and Pt4 with measurement, so the known error doesn't cover it."]}, "run_times": {"this_property": ["r²SCAN single point with electric field gradients (12 atoms, 968 k-points): 89 s on 4 vCPUs (Intel Xeon).", "r²SCAN single point with electric field gradients on a coarser k-mesh as a check (12 atoms, 432 k-points): 47 s on 4 vCPUs (Intel Xeon).", "r²SCAN single point (12 atoms, 432 k-points): 27 s on 4 vCPUs (AMD EPYC).", "Together these used 11 vCPU-minutes."]}}